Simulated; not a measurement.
{"series": "Responses to fields and strains: HfO2 with n Si on cation sites and 2 uncompensated anion vacancies, in a cell of 32 formula units, stress-free", "what_changes": "the number n", "about": "These values are gathered from the members' own records, and the series may have further members that aren't given here. A pair of members is compared in the methods that have both. The methods disagree on it if two put it in opposite orders, each by more than any stated margin, and it's otherwise too close to tell if one is within that margin. Signs are counted likewise. A percentage is null where the mean size is within the margin. Agreement between methods doesn't show that they're right.", "quantities": [{"quantity": "the polar phase's mean static permittivity", "methods_and_checks": ["DFT, for one domain at 0 K, from structures that the learned potential PET-MAD proposed. Each functional has its own relaxations. Against measurements, the static permittivity of stress-free cells in r²SCAN+rVV10 had errors of −31 to +145% (8 values) in HfO2 and its alloys and −11 to +27% (6 values) in ZrO2 and its alloys."], "members": [{"member": "n = 0 (Hf32O62)", "r²SCAN+rVV10": 21.2, "r²SCAN": 21.8, "PBEsol": 22.5, "LDA": 21.4, "HSE06": 20.9}, {"member": "n = 1 (Hf31SiO62)", "r²SCAN+rVV10": 21.5, "r²SCAN": 22.3, "PBEsol": 22.7, "LDA": 21.7, "HSE06": 21.5}, {"member": "n = 2 (Hf30Si2O62)", "r²SCAN+rVV10": 21.9, "r²SCAN": 22.4, "PBEsol": 23.0, "LDA": 22.0, "HSE06": 21.6}], "agreement": {"margin": 0.2, "all methods": {"on_each_member's_sign": {"agree": 3, "disagree": 0}, "on_each_pair's_order": {"agree": 1, "disagree": 0, "too_close_to_tell": 2}}, "r²SCAN against r²SCAN+rVV10": {"on_each_member's_sign": {"agree": 3, "disagree": 0}, "on_each_pair's_order": {"agree": 2, "disagree": 0, "too_close_to_tell": 1}, "mean_difference": 0.633, "mean_absolute_difference_as_percent_of_the_mean_size": 2.9, "mean_absolute_difference_in_changes_between_members_as_percent_of_their_mean_size": 42.9}, "PBEsol against r²SCAN+rVV10": {"on_each_member's_sign": {"agree": 3, "disagree": 0}, "on_each_pair's_order": {"agree": 2, "disagree": 0, "too_close_to_tell": 1}, "mean_difference": 1.2, "mean_absolute_difference_as_percent_of_the_mean_size": 5.6, "mean_absolute_difference_in_changes_between_members_as_percent_of_their_mean_size": 28.6}, "LDA against r²SCAN+rVV10": {"on_each_member's_sign": {"agree": 3, "disagree": 0}, "on_each_pair's_order": {"agree": 3, "disagree": 0}, "mean_difference": 0.167, "mean_absolute_difference_as_percent_of_the_mean_size": 0.8, "mean_absolute_difference_in_changes_between_members_as_percent_of_their_mean_size": 14.3}, "HSE06 against r²SCAN+rVV10": {"on_each_member's_sign": {"agree": 3, "disagree": 0}, "on_each_pair's_order": {"agree": 2, "disagree": 0, "too_close_to_tell": 1}, "mean_difference": -0.2, "mean_absolute_difference_as_percent_of_the_mean_size": 0.9, "mean_absolute_difference_in_changes_between_members_as_percent_of_their_mean_size": 42.9}}}, {"quantity": "the polar phase's e33, in C/m²", "methods_and_checks": ["DFT, for one domain at 0 K, from structures that the learned potential PET-MAD proposed. Each functional has its own relaxations. Signs are for an axis along the polarisation, as counted from the fluorite structure. This quantity wasn't checked against measurements in HfO2 or ZrO2."], "members": [{"member": "n = 0 (Hf32O62)", "r²SCAN+rVV10": -1.65, "r²SCAN": -1.49, "PBEsol": -1.59, "LDA": -1.76, "HSE06": -1.47}, {"member": "n = 1 (Hf31SiO62)", "r²SCAN+rVV10": -1.59, "r²SCAN": -1.45, "PBEsol": -1.55, "LDA": -1.7, "HSE06": -1.44}, {"member": "n = 2 (Hf30Si2O62)", "r²SCAN+rVV10": -1.61, "r²SCAN": -1.53, "PBEsol": -1.57, "LDA": -1.7, "HSE06": -1.57}], "agreement": {"margin": 0.015, "all methods": {"on_each_member's_sign": {"agree": 3, "disagree": 0}, "on_each_pair's_order": {"agree": 1, "disagree": 1, "too_close_to_tell": 1}}, "r²SCAN against r²SCAN+rVV10": {"on_each_member's_sign": {"agree": 3, "disagree": 0}, "on_each_pair's_order": {"agree": 2, "disagree": 1}, "mean_difference": 0.127, "mean_absolute_difference_as_percent_of_the_mean_size": 7.8, "mean_absolute_difference_in_changes_between_members_as_percent_of_their_mean_size": 133.3}, "PBEsol against r²SCAN+rVV10": {"on_each_member's_sign": {"agree": 3, "disagree": 0}, "on_each_pair's_order": {"agree": 3, "disagree": 0}, "mean_difference": 0.0467, "mean_absolute_difference_as_percent_of_the_mean_size": 2.9, "mean_absolute_difference_in_changes_between_members_as_percent_of_their_mean_size": 33.3}, "LDA against r²SCAN+rVV10": {"on_each_member's_sign": {"agree": 3, "disagree": 0}, "on_each_pair's_order": {"agree": 2, "disagree": 0, "too_close_to_tell": 1}, "mean_difference": -0.103, "mean_absolute_difference_as_percent_of_the_mean_size": 6.4, "mean_absolute_difference_in_changes_between_members_as_percent_of_their_mean_size": 33.3}, "HSE06 against r²SCAN+rVV10": {"on_each_member's_sign": {"agree": 3, "disagree": 0}, "on_each_pair's_order": {"agree": 2, "disagree": 1}, "mean_difference": 0.123, "mean_absolute_difference_as_percent_of_the_mean_size": 7.6, "mean_absolute_difference_in_changes_between_members_as_percent_of_their_mean_size": 233.3}}}, {"quantity": "the polar phase's d33 with its plane clamped, in pm/V", "methods_and_checks": ["DFT, for one domain at 0 K, from structures that the learned potential PET-MAD proposed. Each functional has its own relaxations. Signs are for an axis along the polarisation, as counted from the fluorite structure. This quantity wasn't checked against measurements in HfO2 or ZrO2."], "members": [{"member": "n = 0 (Hf32O62)", "r²SCAN+rVV10": -4.4, "r²SCAN": -3.91, "PBEsol": -4.44, "LDA": -4.82, "HSE06": -3.8}, {"member": "n = 1 (Hf31SiO62)", "r²SCAN+rVV10": -4.21, "r²SCAN": -3.81, "PBEsol": -4.29, "LDA": -4.59, "HSE06": -3.73}, {"member": "n = 2 (Hf30Si2O62)", "r²SCAN+rVV10": -4.23, "r²SCAN": -4.02, "PBEsol": -4.33, "LDA": -4.53, "HSE06": -4.1}], "agreement": {"margin": 0.05, "all methods": {"on_each_member's_sign": {"agree": 3, "disagree": 0}, "on_each_pair's_order": {"agree": 1, "disagree": 2}}, "r²SCAN against r²SCAN+rVV10": {"on_each_member's_sign": {"agree": 3, "disagree": 0}, "on_each_pair's_order": {"agree": 1, "disagree": 1, "too_close_to_tell": 1}, "mean_difference": 0.367, "mean_absolute_difference_as_percent_of_the_mean_size": 8.6, "mean_absolute_difference_in_changes_between_members_as_percent_of_their_mean_size": 147.4}, "PBEsol against r²SCAN+rVV10": {"on_each_member's_sign": {"agree": 3, "disagree": 0}, "on_each_pair's_order": {"agree": 2, "disagree": 0, "too_close_to_tell": 1}, "mean_difference": -0.0733, "mean_absolute_difference_as_percent_of_the_mean_size": 1.7, "mean_absolute_difference_in_changes_between_members_as_percent_of_their_mean_size": 31.6}, "LDA against r²SCAN+rVV10": {"on_each_member's_sign": {"agree": 3, "disagree": 0}, "on_each_pair's_order": {"agree": 2, "disagree": 0, "too_close_to_tell": 1}, "mean_difference": -0.367, "mean_absolute_difference_as_percent_of_the_mean_size": 8.6, "mean_absolute_difference_in_changes_between_members_as_percent_of_their_mean_size": 63.2}, "HSE06 against r²SCAN+rVV10": {"on_each_member's_sign": {"agree": 3, "disagree": 0}, "on_each_pair's_order": {"agree": 1, "disagree": 1, "too_close_to_tell": 1}, "mean_difference": 0.403, "mean_absolute_difference_as_percent_of_the_mean_size": 9.4, "mean_absolute_difference_in_changes_between_members_as_percent_of_their_mean_size": 247.4}}}, {"quantity": "the tetragonal phase's mean static permittivity", "methods_and_checks": ["DFT, for one domain at 0 K, from structures that the learned potential PET-MAD proposed. Each functional has its own relaxations. Against measurements, the static permittivity of stress-free cells in r²SCAN+rVV10 had errors of −31 to +145% (8 values) in HfO2 and its alloys and −11 to +27% (6 values) in ZrO2 and its alloys."], "members": [{"member": "n = 0 (Hf32O62)", "r²SCAN+rVV10": 73.0, "r²SCAN": 95.3, "PBEsol": 80.2, "LDA": 59.1}, {"member": "n = 1 (Hf31SiO62)", "note": "In r²SCAN and HSE06 the tetragonal cell has distorted with the cell's own period, and only 39 to 47% of the Hf and Zr that could have eight bonds keep them. That can halve its permittivity. The other methods are in a less distorted form. In r²SCAN+rVV10 the tetragonal cell would deform if it were wholly free, so its permittivity is only that of a held cell. The other methods weren't tested for that. The tetragonal phase's atoms moved further after its cell was relaxed, which leaves a stress of 1.0 GPa in r²SCAN.", "PBEsol": 66.7, "LDA": 40.9, "HSE06": 27.8}, {"member": "n = 2 (Hf30Si2O62)", "note": "In every method the tetragonal cell has distorted with the cell's own period, and only 67 to 71% of the Hf and Zr that could have eight bonds keep them. That can halve its permittivity. In r²SCAN+rVV10 the tetragonal cell would deform if it were wholly free, so its permittivity is only that of a held cell. The other methods weren't tested for that.", "PBEsol": 105.8, "LDA": 41.9, "HSE06": 71.6}]}, {"quantity": "the monoclinic phase's mean static permittivity", "methods_and_checks": ["DFT, for one domain at 0 K, from structures that the learned potential PET-MAD proposed. Each functional has its own relaxations. Against measurements, the static permittivity of stress-free cells in r²SCAN+rVV10 had errors of −31 to +145% (8 values) in HfO2 and its alloys and −11 to +27% (6 values) in ZrO2 and its alloys."], "members": [{"member": "n = 0 (Hf32O62)", "r²SCAN+rVV10": 17.6, "r²SCAN": 17.9, "PBEsol": 18.6, "LDA": 17.9, "HSE06": 17.1}, {"member": "n = 1 (Hf31SiO62)", "r²SCAN+rVV10": 18.1, "r²SCAN": 18.5, "PBEsol": 19.0, "LDA": 18.2, "HSE06": 17.8}, {"member": "n = 2 (Hf30Si2O62)", "r²SCAN+rVV10": 17.3, "r²SCAN": 17.4, "PBEsol": 18.0, "LDA": 17.2, "HSE06": 16.7}], "agreement": {"margin": 0.2, "all methods": {"on_each_member's_sign": {"agree": 3, "disagree": 0}, "on_each_pair's_order": {"agree": 3, "disagree": 0}}, "r²SCAN against r²SCAN+rVV10": {"on_each_member's_sign": {"agree": 3, "disagree": 0}, "on_each_pair's_order": {"agree": 3, "disagree": 0}, "mean_difference": 0.267, "mean_absolute_difference_as_percent_of_the_mean_size": 1.5, "mean_absolute_difference_in_changes_between_members_as_percent_of_their_mean_size": 37.5}, "PBEsol against r²SCAN+rVV10": {"on_each_member's_sign": {"agree": 3, "disagree": 0}, "on_each_pair's_order": {"agree": 3, "disagree": 0}, "mean_difference": 0.867, "mean_absolute_difference_as_percent_of_the_mean_size": 4.9, "mean_absolute_difference_in_changes_between_members_as_percent_of_their_mean_size": 37.5}, "LDA against r²SCAN+rVV10": {"on_each_member's_sign": {"agree": 3, "disagree": 0}, "on_each_pair's_order": {"agree": 3, "disagree": 0}, "mean_difference": 0.1, "mean_absolute_difference_as_percent_of_the_mean_size": 0.9, "mean_absolute_difference_in_changes_between_members_as_percent_of_their_mean_size": 50.0}, "HSE06 against r²SCAN+rVV10": {"on_each_member's_sign": {"agree": 3, "disagree": 0}, "on_each_pair's_order": {"agree": 3, "disagree": 0}, "mean_difference": -0.467, "mean_absolute_difference_as_percent_of_the_mean_size": 2.6, "mean_absolute_difference_in_changes_between_members_as_percent_of_their_mean_size": 37.5}}}]}